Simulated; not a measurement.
{"material": "amorphous C₇₅B₂₅ at 3.028 g/cm³", "nominal_atomic_percent": {"B": 25.0, "C": 75.0}, "how_its_cells_were_made": "Learned potentials (NEPs) cooled 6 melts of about 100 atoms (starting temperature 4900 to 5100 K) at 11 to 180 K/ps, at the stated density. Of several coolings of each, the amorphous one of lowest energy was annealed by the learned potential PET-MAD. The amorphous ones were 6 from NEP89. VASP, in r²SCAN+rVV10 without spin, then relaxed each glass's atoms at 0 K. Springs hindered gas molecules from forming while it was hot. The density is an input. So fast a quench leaves far more dangling bonds than a real film has, and the composition may really crystallise or unmix.", "cell": "Number 4 of 6. One cell's values scatter about the glass's.", "atoms_in_the_cell": {"B": 26, "C": 77}, "structure": {"method": "A learned potential's quench, last relaxed in r²SCAN+rVV10 by our DFT code.", "cubic_cell_side_angstrom": 8.712, "positions_angstrom": {"B": [[5.15, 6.08, 8.57], [2.83, 8.08, 0.15], [3.95, 1.34, 7.75], [6.8, 5.29, 7.72], [8.13, 2.53, 2.25], [5.75, 1.8, 7.75], [6.96, 3.82, 4.0], [4.35, 6.48, 7.15], [2.29, 6.67, 6.61], [5.16, 3.1, 2.73], [6.96, 0.65, 7.8], [6.21, 1.15, 5.27], [2.93, 4.04, 1.99], [4.9, 2.17, 4.14], [2.28, 6.64, 4.72], [4.78, 6.61, 4.03], [6.58, 4.12, 1.2], [6.58, 6.15, 4.73], [0.47, 0.27, 6.69], [2.61, 2.36, 4.54], [7.37, 5.95, 6.17], [7.69, 7.41, 0.86], [3.18, 4.78, 0.09], [3.18, 0.23, 6.36], [5.92, 4.58, 2.78], [8.14, 3.33, 8.38]], "C": [[8.15, 4.99, 8.54], [6.86, 4.27, 6.49], [7.37, 2.77, 0.92], [0.45, 7.88, 7.73], [1.42, 3.68, 1.56], [2.81, 5.29, 5.75], [3.64, 1.48, 1.57], [0.87, 5.52, 8.34], [6.42, 7.04, 1.81], [3.14, 7.67, 7.3], [5.13, 8.59, 0.49], [6.56, 1.69, 0.43], [1.26, 5.99, 1.04], [0.2, 5.91, 6.08], [5.13, 2.97, 5.36], [0.91, 6.5, 7.27], [0.95, 0.95, 0.65], [0.63, 0.3, 3.01], [1.16, 8.28, 0.28], [3.53, 7.12, 1.46], [4.21, 3.44, 6.39], [5.55, 4.65, 0.22], [0.6, 7.0, 5.02], [0.63, 7.66, 2.69], [3.47, 7.51, 4.17], [2.8, 5.87, 1.17], [0.34, 8.43, 5.3], [2.39, 5.11, 4.28], [7.35, 5.33, 3.55], [7.64, 7.89, 8.07], [0.88, 1.26, 2.0], [6.91, 5.68, 2.14], [1.26, 2.88, 3.87], [1.3, 3.32, 0.1], [4.36, 3.7, 0.17], [7.61, 2.48, 3.68], [5.46, 8.45, 5.36], [0.12, 2.16, 4.6], [5.51, 7.76, 6.76], [6.45, 1.53, 3.74], [3.38, 7.98, 2.72], [3.7, 0.68, 0.41], [4.53, 2.81, 7.71], [7.65, 3.01, 6.86], [2.83, 2.97, 5.99], [0.56, 7.32, 1.29], [2.49, 1.61, 6.59], [4.66, 5.17, 3.5], [7.93, 5.08, 1.25], [0.37, 0.68, 4.35], [4.1, 2.92, 1.56], [3.64, 1.24, 4.07], [0.73, 4.32, 5.73], [6.11, 4.0, 5.27], [3.51, 0.68, 2.72], [1.02, 2.03, 8.41], [1.09, 4.36, 4.27], [3.93, 0.03, 5.0], [0.17, 2.82, 6.02], [4.22, 5.12, 6.13], [3.31, 4.76, 3.27], [5.07, 7.2, 0.97], [6.73, 6.97, 7.25], [6.29, 7.95, 2.98], [0.54, 4.94, 1.88], [0.95, 2.63, 2.44], [6.06, 0.75, 1.26], [1.85, 4.4, 7.97], [5.34, 0.16, 7.74], [6.3, 0.56, 2.63], [6.85, 1.74, 6.6], [2.01, 4.2, 6.44], [5.19, 5.19, 4.98], [6.06, 7.54, 4.29], [0.52, 6.67, 3.65], [0.24, 5.24, 3.35], [1.0, 1.72, 6.95]]}}, "density": {"method": "It's an input.", "g_per_cm3": 3.03}, "pressure": {"method": "The static pressure at that density, in r²SCAN+rVV10 by our DFT code.", "known_error": "It was within 1.5 GPa of VASP's in 19 films. It depends on the quench, and isn't a prediction of a deposited film's stress.", "caution": "Some of these results are doubtful; see the notes after them.", "gpa": 16.1, "notes_on_the_results": {"caution": ["At this density the quenched network is strongly compressed, so the values below aren't those of a film that is free of stress."]}}, "thermal_conductivity": {"method": "Calculated by the harmonic theory of Allen and Feldman, in r²SCAN+rVV10 without spin, by our plane-wave PAW DFT code. That relaxed the cell's atoms again at its volume, to 0.003 eV/Å, and found its force constants by perturbation theory, at 500 eV and the k-point (¼, ¼, ¼). They were interpolated to 4×4×4 wavevectors. The long-ranged forces of the Born charges are left out in this cell, where the filled and empty levels at that k-point, which may be a defect's, lie within 0.5 eV, and the levels there are smeared by 0.05 eV. A mode's diffusivity sums its couplings to the others by the heat flux, and we gave that sum's delta function a Gaussian's standard deviation of 2.7 meV, which is four spacings of the lower half of the modes. The modes have Bose–Einstein statistics, and the structure is frozen at every temperature. Anharmonicity, the long free paths of sound waves, any electrons' heat and a film's interfaces are left out.", "known_error": "It failed its check, and can read far too low. For 17 films of silicon nitride, silicon and carbon at room temperature, it gave a median 0.7 of the measured value, and 0.4 to 1.0 for eight in ten. It told them apart no better than one constant does. Hydrogenated silicon came out at a third of the measured value, and a bulk diamond-like carbon at under a tenth. Three carbon films read 0.8 to 1.5 at room temperature, and 0.4 to 0.9 at 100 K.", "cautions": ["Some of these results are doubtful; see the notes after them."], "at_300_k_w_per_m_k": 2.27, "along_x_y_and_z_at_300_k_w_per_m_k": [1.55, 2.42, 2.83], "by_temperature_w_per_m_k": {"100 K": 0.47, "150 K": 0.933, "200 K": 1.42, "250 K": 1.88, "300 K": 2.27, "400 K": 2.85, "500 K": 3.24, "600 K": 3.49}, "notes_on_the_results": {"cautions": ["In this cell, halving or doubling the Gaussian changes the value at 300 K by 11%.", "In this cell, halving or doubling the Gaussian changes the value at 100 K by 37%."]}}, "run_times": ["r²SCAN+rVV10 relaxation, perturbation theory and Allen–Feldman sums in our DFT code (103 atoms): 340 s on 16 vCPUs (AMD EPYC)."]}